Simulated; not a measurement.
{"formula": "Ba3AuIn", "space_group": "Fmmm", "property": "Bader charges", "method": {"name": "r²SCAN, with Bader's analysis of the density", "program": "our DFT code", "known_error": "In our tests on over 100 crystals, our DFT code's and VASP's mean charges of an element differed by 0.01 e in the median, and by about 0.3 e at most, in perchlorates, where our DFT code's match a calculation with all the electrons."}, "notes": ["Sites are numbered by element in the order of the structure's list, and are given only where an element's atoms differ by 0.05 e or more.", "A Bader charge is not an oxidation state: in a salt it's usually smaller, and in an alloy it also counts how the atoms share the space.", "Our own script averages the atoms' charges, and gives any maximum of the density on a bond between two like atoms of a non-metal or metalloid to those atoms.", "Electrons between the atoms, as in an electride, count as an atom's unless the density has a maximum there.", "The values leave out spin–orbit coupling."], "structure": {"cell": {"a": 7.829, "b": 10.585, "c": 18.475}, "sites": [["Ba", "8i", 0, 0, 0.2058], ["Ba", "16m", 0, 0.1997, 0.4019], ["Au", "8f", 0.25, 0.25, 0.25], ["In", "8g", 0.1854, 0, 0]], "relaxed_in": "r²SCAN", "starting_structure": "a calculated one from the Alexandria database"}, "values": {"mean_charges_e": {"Ba": 1.03, "Au": -1.55, "In": -1.54}, "charges_of_unlike_sites_e": {"Ba1": 1.08, "Ba2": 1.0}, "mean_basin_volumes_Å3": {"Ba": 32.8, "Au": 41.5, "In": 51.6}}, "ground_state": {"method": "r²SCAN", "program": "our DFT code", "energy_above_hull_meV_per_atom": 7, "magnetic_order": "none"}, "run_times": {"this_property": ["Our DFT code, r²SCAN single point with Bader charges (10 atoms, 240 k-points): 38 s on 4 vCPUs (AMD EPYC)."]}}